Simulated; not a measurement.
{"formula": "InAl3P4", "space_group": "P-43m", "property": "a dopant's or impurity's charge states, levels and formation energy", "of": {"defect": "interstitial Mn"}, "series": ["Guests between the atoms in InAl3P4 (P-43m)", "Mn between the atoms in different crystals"], "results": {"r²SCAN": {"method": {"name": "r²SCAN supercell at one k-point, searched from several starting structures in PBEsol, corrected for its size, and set against HSE06's band edges, with the energies of the states that are stable or nearly so from a larger supercell of 96 atoms", "program": "VASP 6.6.1 for the supercells and the alignment of the band edges, and our DFT code for the host's permittivities, gap in HSE06 and competing phases, with our own scripts for the search, the relaxations and the size correction", "known_error": "As it's run here, against 10 measured levels of interstitials (all in Si or Ge), this method was 0.08 eV off on average, or 7% of the gap (18% at worst), where guessing mid-gap is 27% off. Any that it didn't find in the gap (2) count as at its edge. That passed our mark. The tests of the method as it's run here weren't blind: the calculation, and our rules for which values count, were refined after results on those cases had been seen, though nothing was fitted to them. Formation energies were checked only for 8 interstitial 3d metals in Si, and were 0.43 eV (16%) from measured ones on average, and mostly too low.", "formation_energies": "They are VASP's, all lowered by 0.01 eV, which is our DFT code's difference from it on single points at a charge of +2, each with its own elements. That is because VASP's PAW files here are lighter."}, "values": {"host_band_gap_in_HSE06_eV": 2.4, "stable_charges": [2, 1, 0], "transition_levels": [{"charges": "+2/+1", "above_valence_band_eV": 1.53, "below_conduction_band_eV": 0.87}, {"charges": "+1/0", "above_valence_band_eV": 1.99, "below_conduction_band_eV": 0.42}], "formation_energy_with_fermi_level_at_valence_band_top_eV": {"+3": 0.13, "+2": -0.67, "+1": 0.86, "0": 2.85, "-1": 5.49}, "formation_energy_with_fermi_level_in_mid_gap_eV": 1.73, "growth_for_these_energies": {"favours_the_defect": "most", "chemical_potentials_from_elements_at_0_K_eV": {"Mn": -0.58}, "in_equilibrium_with": ["the phases into which the crystal would decompose, in its place", "elemental In", "solid InP from the Materials Project", "solid Mn₂P (structure by analogy)"]}, "unpaired_electrons": {"+2": 5, "+1": 4, "0": 3}, "capture_of_a_carrier": {"charge_before": 1, "captures": "hole", "zero_phonon_line_eV": 1.53, "relaxation_energy_eV": 0.24, "mean_phonon_energy_meV": null, "huang_rhys_factor": null, "classical_barrier_to_nonradiative_capture_eV": null, "emission_peak_if_radiative_eV": 1.29, "emission_width_at_300_K_eV": 0.28}}, "bader_charges": {"method": "Bader's partition of r²SCAN's density in our DFT code, on VASP's structures and spins, in units of e. They are usually much smaller than formal charges.", "by_the_cell's_charge": {"+2": {"guest": 0.91, "nearest_neighbours": [{"element": "Al", "count": 5, "mean_charge": 2.2, "in_the_perfect_crystal": 2.2}, {"element": "P", "count": 4, "mean_charge": -1.89, "in_the_perfect_crystal": -1.89}]}, "+1": {"guest": 0.73, "nearest_neighbours": [{"element": "In", "count": 2, "mean_charge": 0.92, "in_the_perfect_crystal": 0.95}, {"element": "Al", "count": 4, "mean_charge": 2.19, "in_the_perfect_crystal": 2.2}, {"element": "P", "count": 4, "mean_charge": -1.91, "in_the_perfect_crystal": -1.89}]}, "0": {"guest": 0.51, "nearest_neighbours": [{"element": "Al", "count": 5, "mean_charge": 2.19, "in_the_perfect_crystal": 2.2}, {"element": "P", "count": 4, "mean_charge": -1.99, "in_the_perfect_crystal": -1.89}]}}}, "second_code": {"method": "Our DFT code repeated the stable states in r²SCAN as single points on VASP's structures and spins, with its own PAW files and its own energies of the elements. It then searched each for a lower electronic state, with the spin free and the atoms held. The structures, the band edges, any change in a larger supercell and any hydrogen-like estimate are taken from the first calculation, so those aren't checked.", "levels_above_valence_band": {"(+2/+1)": {"VASP_eV": 1.53, "dft_eV": 1.53, "difference_as_percent_of_the_gap": -0.1}, "(+1/0)": {"VASP_eV": 1.99, "dft_eV": 1.98, "difference_as_percent_of_the_gap": -0.3}}, "formation_energy_from_the_elements_in_mid_gap": {"VASP_eV": 1.16, "dft_eV": 1.15, "difference_as_percent": -0.7}, "search_by_charge": {"+2": "It found no state more than 0.05 eV lower.", "+1": "It found no state more than 0.05 eV lower.", "0": "It found no state more than 0.05 eV lower."}}}, "HSE06": {"method": {"name": "HSE06 supercell at one k-point, with the atoms relaxed from where r²SCAN left them after a search in PBEsol, and corrected for its size, with r²SCAN's changes of energy in a larger supercell of 96 atoms", "program": "Our DFT code, after the semilocal runs in VASP 6.6.1, with our own scripts for the search, the relaxations and the size correction", "known_error": "As it's run here, against 9 measured levels of interstitials (all in Si or Ge), this method was 0.13 eV off on average, or 12% of the gap (28% at worst), where guessing mid-gap is 26% off. Any that it didn't find in the gap (2) count as at its edge. That missed our pass mark, since it lacked over a fifth of the levels. It gave no value for 1 more. The tests of the method as it's run here weren't blind: the calculation, and our rules for which values count, were refined after results on those cases had been seen, though nothing was fitted to them."}, "values": {"host_band_gap_eV": 2.4, "stable_charges": [2, 1, 0], "transition_levels": [{"charges": "+2/+1", "above_valence_band_eV": 1.57, "below_conduction_band_eV": 0.83}, {"charges": "+1/0", "above_valence_band_eV": 2.22, "below_conduction_band_eV": 0.18}], "capture_of_a_carrier": {"charge_before": 1, "captures": "hole", "zero_phonon_line_eV": 1.57, "relaxation_energy_eV": 0.2, "mean_phonon_energy_meV": null, "huang_rhys_factor": null, "classical_barrier_to_nonradiative_capture_eV": null, "emission_peak_if_radiative_eV": 1.37, "emission_width_at_300_K_eV": 0.26}}}, "DD-RSH-CAM": {"method": {"name": "DD-RSH-CAM supercell at one k-point, with the atoms relaxed from where r²SCAN left them after a search in PBEsol, and corrected for its size, with r²SCAN's changes of energy in a larger supercell of 96 atoms", "program": "Our DFT code, after the semilocal runs in VASP 6.6.1, with our own scripts for the search, the relaxations and the size correction", "known_error": "As it's run here, against 9 measured levels of interstitials (all in Si or Ge), this method was 0.23 eV off on average, or 20% of the gap (54% at worst), and mostly too high, where guessing mid-gap is 26% off. Any that it didn't find in the gap (2) count as at its edge. That missed our pass mark, since it lacked over a fifth of the levels. It gave no value for 1 more. The tests of the method as it's run here weren't blind: the calculation, and our rules for which values count, were refined after results on those cases had been seen, though nothing was fitted to them."}, "values": {"stable_charges": null, "transition_levels": null}}}, "agreement": "The functionals r²SCAN and HSE06 agree that this defect can turn positive (a donor level), and that it is stable at a charge of +2, +1 and 0. A level counts here however deep it is, and needn't dope the crystal. The defect has no settled list of charges in DD-RSH-CAM. Of the levels that can be compared, (+1/0) differs most: r²SCAN and HSE06 put it 83% and 93% of the way up their gaps, and differ by 10% of the gap. Levels that aren't settled in DD-RSH-CAM are left out of this comparison, and may differ more. These results aren't independent: the hybrids start from r²SCAN's structures and spins, or from each other's, and try no other charge, and r²SCAN takes HSE06's band edges.", "formation_energy_from_the_elements_in_mid_gap": {"about": "The guest comes from its element at 0 K, and any atom that it replaces returns to its own, so no compound limits their chemical potentials. The Fermi level is in the middle of HSE06's gap, and each method has its own lowest charge there. The elements have r²SCAN's structures and magnetic orders in each method, but for weak moments and moves worth under 0.05 eV, and any change that r²SCAN found in a larger supercell is added in each. Unless it's noted otherwise, the r²SCAN and rev-vdW-DF2 values are VASP's, shifted by our DFT code's difference from it on single points in r²SCAN. The HSE06 value comes from the same code and supercells as its levels, with no dispersion forces. The rev-vdW-DF2 value comes from single points in VASP on r²SCAN's structures and spins, at each charge within 0.5 eV of the lowest in r²SCAN. HSE06's and rev-vdW-DF2's formation energies haven't been checked against measurements. HSE06's value rests on elemental Mn, and a hybrid is poorly suited to a magnetic metal.", "r²SCAN": {"program": "VASP, shifted towards our DFT code", "charge": 2, "energy_eV": 1.15}, "HSE06": {"program": "our DFT code", "charge": 2, "energy_eV": 0.77, "by_charge_with_fermi_level_at_valence_band_top_eV": {"+2": -1.63, "+1": -0.07, "0": 2.16}}, "rev-vdW-DF2": {"program": "VASP, shifted towards our DFT code", "charge": 2, "energy_eV": 1.79}, "agreement": {"on_the_sign": "they agree", "spread_eV": 1.02, "spread_as_percent_of_the_mean_size": 82}}, "explaining_quantities": {"about": "These are for the first supercell, and the charges that came out stable, except those whose energy is only an estimate. Each functional relaxes from the last one's structure, and stops once it's predicted to gain under 8 meV more (16 in r²SCAN, after its first step), so distances may be a few hundredths of an Å off its own minimum, or still the last one's. One k-point can split bonds that should be equal, by as much as 6% for a soft centre in a narrow gap, and so a splitting of that size doesn't show a real distortion. A guest's move off its site may be false too. Orbitals are Kohn–Sham ones at the supercell's one k-point, which misses the band edges, and count from that functional's own valence-band top with no correction for the cell's charge, so they aren't transition levels. The nearest atoms needn't all be bonded.", "host_band_edges_on_r²SCAN's_structure_with_the_mean_potentials_aligned": {"r²SCAN": {"valence_band_top_eV": 0.0, "conduction_band_bottom_eV": 2.06}, "HSE06": {"valence_band_top_eV": -0.28, "conduction_band_bottom_eV": 2.12}}, "host_static_permittivity_in_r²SCAN_principal_values": [10.2, 10.2, 10.2], "r²SCAN": {"moments_and_shares": "within VASP's atomic spheres", "by_charge": {"+2": {"nearest_atoms_Å": {"P": [2.37, 2.37, 2.37, 2.37], "Al": [2.88, 2.89, 2.89, 2.89, 2.89, 2.9]}, "largest_move_of_a_host_atom_Å": 0.14, "the_cell's_moment_μB": 5, "moment_on_the_guest_μB": 3.93, "highest_filled_orbital": {"eV": -0.41, "percent_on_the_guest": 20}, "lowest_empty_orbital": {"eV": 1.61, "percent_on_the_guest": 71}}, "+1": {"nearest_atoms_Å": {"P": [2.43, 2.44, 2.47, 2.47], "Al": [2.83, 2.86, 2.86, 2.9], "In": [2.92, 2.93]}, "largest_move_of_a_host_atom_Å": 0.14, "the_cell's_moment_μB": 4, "moment_on_the_guest_μB": 3.61, "highest_filled_orbital": {"eV": 1.52, "percent_on_the_guest": 72}, "lowest_empty_orbital": {"eV": 1.93, "percent_on_the_guest": 66}}, "0": {"nearest_atoms_Å": {"P": [2.36, 2.36, 2.36, 2.39], "Al": [2.74, 2.77, 2.82, 2.84, 2.88, 2.9]}, "largest_move_of_a_host_atom_Å": 0.11, "the_cell's_moment_μB": 3, "moment_on_the_guest_μB": 3.09, "highest_filled_orbital": {"eV": 1.75, "percent_on_the_guest": 67}, "lowest_empty_orbital": {"eV": 2.32, "percent_on_the_guest": 56}}}}, "HSE06": {"moments_and_shares": "Hirshfeld's and Voronoi's, in our DFT code", "by_charge": {"+2": {"nearest_atoms_Å": {"P": [2.39, 2.39, 2.39, 2.39], "Al": [2.89, 2.89, 2.89, 2.89, 2.9, 2.9]}, "largest_move_of_a_host_atom_Å": 0.14, "the_cell's_moment_μB": 5, "moment_on_the_guest_μB": 4.09, "highest_filled_orbital": {"eV": -0.52, "percent_on_the_guest": 4}, "lowest_empty_orbital": {"eV": 2.25, "percent_on_the_guest": 25}}, "+1": {"nearest_atoms_Å": {"P": [2.43, 2.44, 2.48, 2.48], "Al": [2.84, 2.86, 2.86, 2.9], "In": [2.93, 2.93]}, "largest_move_of_a_host_atom_Å": 0.14, "the_cell's_moment_μB": 4, "moment_on_the_guest_μB": 3.75, "highest_filled_orbital": {"eV": 1.61, "percent_on_the_guest": 39}, "lowest_empty_orbital": {"eV": 2.5, "percent_on_the_guest": 14}}, "0": {"nearest_atoms_Å": {"P": [2.38, 2.38, 2.38, 2.4], "Al": [2.75, 2.78, 2.83, 2.85, 2.89, 2.9]}, "largest_move_of_a_host_atom_Å": 0.12, "the_cell's_moment_μB": 3, "moment_on_the_guest_μB": 3.44, "highest_filled_orbital": {"eV": 2.0, "percent_on_the_guest": 26}, "lowest_empty_orbital": {"eV": 2.79, "percent_on_the_guest": 4}}}}, "DD-RSH-CAM": {"moments_and_shares": "Hirshfeld's and Voronoi's, in our DFT code", "by_charge": {"+2": {"is_settled": false, "nearest_atoms_Å": {"P": [2.42, 2.41, 2.42, 2.42], "Al": [2.89, 2.89, 2.9, 2.9, 2.9, 2.9]}, "largest_move_of_a_host_atom_Å": 0.16, "the_cell's_moment_μB": 5, "moment_on_the_guest_μB": 4.35, "highest_filled_orbital": {"eV": -0.56, "percent_on_the_guest": 1}, "lowest_empty_orbital": {"eV": 2.59, "percent_on_the_guest": 10}}, "+1": {"is_settled": false, "nearest_atoms_Å": {"P": [2.46, 2.47, 2.48, 2.49], "Al": [2.87, 2.88, 2.89, 2.92], "In": [2.96, 2.96]}, "largest_move_of_a_host_atom_Å": 0.18, "the_cell's_moment_μB": 4, "moment_on_the_guest_μB": 4.26, "highest_filled_orbital": {"eV": 1.99, "percent_on_the_guest": 14}, "lowest_empty_orbital": {"eV": 2.69, "percent_on_the_guest": 9}}, "0": {"is_settled": false, "nearest_atoms_Å": {"P": [2.41, 2.41, 2.41, 2.42], "Al": [2.84, 2.85, 2.87, 2.89, 2.89, 2.9]}, "largest_move_of_a_host_atom_Å": 0.14, "the_cell's_moment_μB": 3, "moment_on_the_guest_μB": 4.12, "highest_filled_orbital": {"eV": 2.12, "percent_on_the_guest": 11}, "lowest_empty_orbital": {"eV": 2.87, "percent_on_the_guest": 4}}}}}, "structure": {"host": {"relaxed_in": "r²SCAN", "relaxed_by": "our DFT code", "cell": {"a": 5.579}, "sites": [["In", "1a", 0, 0, 0], ["Al", "3c", 0, 0.5, 0.5], ["P", "4e", 0.261, 0.261, 0.261]], "starting_structure": "an ordered model of a disordered alloy, made by putting other elements into a structure from the Materials Project or the Crystallography Open Database and relaxing it with the learned potential PET-OMat"}, "defect_in_r²SCAN": {"supercell_vectors_Å": [[-5.579, -5.579, 5.579], [-5.579, 5.579, 5.579], [-5.579, 0.0, -11.159]], "the_16_nearest_atoms_from_the_guest_by_charge_Å": {"+2": [["P", 1.37, 1.37, -1.37], ["P", -1.37, 1.37, 1.37], ["P", 1.37, -1.37, 1.37], ["P", -1.37, -1.37, -1.37], ["Al", 0.0, -2.88, 0.0], ["Al", -0.01, 0.01, -2.89], ["Al", 0.0, 2.89, 0.0], ["Al", 0.01, 0.01, 2.89], ["Al", 2.89, 0.01, 0.01], ["Al", -2.9, 0.01, -0.01], ["P", -1.35, 4.26, -1.35], ["P", 1.35, 4.26, 1.35], ["P", -1.35, 1.35, -4.26], ["P", 1.34, -1.34, -4.27], ["P", 1.35, 1.36, 4.26], ["P", -1.34, -1.34, 4.27]], "+1": [["P", 1.32, -1.45, 1.42], ["P", -1.32, -1.46, -1.43], ["P", 1.35, 1.45, -1.47], ["P", -1.35, 1.45, 1.47], ["Al", -0.01, 2.83, 0.0], ["Al", 0.01, 0.03, 2.86], ["Al", -0.02, 0.03, -2.86], ["Al", 0.0, -2.9, 0.0], ["In", -2.92, 0.02, 0.0], ["In", 2.93, 0.02, -0.01], ["P", -1.32, -1.46, 4.13], ["P", 1.34, 4.13, 1.45], ["P", 1.32, -1.45, -4.14], ["P", -1.35, 4.13, -1.46], ["P", 1.35, 1.48, 4.13], ["P", -1.35, 1.48, -4.14]], "0": [["P", -1.38, 1.34, 1.36], ["P", 1.3, -1.37, 1.43], ["P", -1.42, -1.35, -1.31], ["P", 1.34, 1.42, -1.37], ["Al", 2.74, 0.02, 0.01], ["Al", -0.02, 0.02, -2.77], ["Al", -0.02, -2.82, 0.01], ["Al", -0.02, 2.84, 0.01], ["Al", -0.02, 0.01, 2.88], ["Al", -2.9, 0.01, 0.01], ["P", 4.21, -1.32, -1.3], ["P", 1.29, -1.32, -4.22], ["P", 4.2, 1.34, 1.35], ["P", -1.37, 1.35, -4.21], ["P", 1.31, -4.26, -1.32], ["P", 1.3, 4.26, 1.38]]}}}, "notes": {"on all the methods": ["Charges from +5 to −3 were calculated, in a supercell of 48 atoms whose images lie 9.7 Å apart. There, at one mean-value k-point, away from Γ, VASP relaxed 177 defect structures with PBEsol, and then, with r²SCAN, the best at each charge that the defect held. A relaxation stops, often at its first step in the second functional, once it is predicted to gain under 4 meV more in the first or 8 meV in the second (16 after its first step), and that gain is counted. One that runs out of steps may have up to 50 meV left. The size correction (after Kumagai and Oba) uses a static permittivity of 10.2. Of the structures in PBEsol, 96 began from random places, at charges of +2, +1, 0 and −1. An earlier best structure at each such charge was also relaxed further in PBEsol, towards a tolerance of 0.2 meV. Where PBEsol left other forms near the best there, the lowest few were relaxed in r²SCAN too. Last, eight in PBEsol began from the best structure of a nearby charge. That stage found no clearly lower state that is counted. Since the first supercell's size can decide between close structures, one more of them, at a charge of 0, was relaxed in r²SCAN in a larger one too. No clearly lower state came of that.", "Only its likeliest places and some random ones were calculated, so a lower one may have been missed.", "A guest that takes a host atom's site, and leaves that atom between the others, can count as this defect too, but the search often misses such forms. The values aren't compared with those of the two as separate defects, which may cost less.", "Every value leaves out spin–orbit coupling, which in r²SCAN narrows the host's gap by 0.04 eV (2%).", "The host was relaxed with its symmetry kept. On a coarser k-mesh that both codes took, VASP's gap with the supercell's PAW files differs from our DFT code's in HSE06 by +0.001 eV (+0.1%), and in DD-RSH-CAM by +0.004 eV (+0.1%).", "DD-RSH-CAM's share of exact exchange comes from the electronic permittivity in r²SCAN, and wasn't made self-consistent. Fitted to the screening in the random-phase approximation on r²SCAN's bands, its inverse range is 1.23 Å⁻¹.", "The search can still miss a lower structure. In 91 settled defects of a random sample, twelve further random starting structures at each charge that they held lowered the least energy at some Fermi level by over 0.1 eV in 11, in r²SCAN's first supercell. The median of those falls was 0.4 eV (17% of the gap), and the largest 1.9 eV. Counting unstable charges too, 27 of 424 states fell by over 0.1 eV. This record's search had one more round than was tested there, and how often that still misses a structure wasn't measured.", "To scale any error here, 0.1 eV is 4.2% of this crystal's gap in HSE06. The tests and other runs of ours that the methods' notes cite mostly used earlier builds of the programs."], "on r²SCAN": ["Aligned by the mean electrostatic potential, HSE06's valence-band top lies 0.28 eV below r²SCAN's, and its conduction-band bottom 0.06 eV above r²SCAN's, whose gap is 2.06 eV with the supercell's settings. Unless it is said below, a deep level stays put while those edges move, so its depth changes by that edge's shift.", "With r²SCAN, VASP also relaxed the states that are stable or nearly so in a larger supercell, of 96 atoms whose images lie 13.7 Å apart, and corrected them likewise. That changed their energies by −0.04 eV at +2, 0.00 eV at +1, +0.07 eV at 0 and +0.08 eV at −1. The results include those changes, while the structures and the relaxation that follows a capture are the first cell's. Any other charge takes the change of the nearest one that was repeated. Counting from the valence-band top, the first cell alone gave (+2/+1) at 1.49 eV; (+1/0) at 1.92 eV.", "No negative state was found to be stable in the gap (though the crossing (0/−1) lies only 0.24 eV inside the conduction band).", "At a charge of +2, with five unpaired electrons and 92% of the atoms' spin on one Mn, it has 4 P at 2.37 Å and 5 Al at 2.89 Å. At a charge of +1, with four unpaired electrons and 93% of the atoms' spin on one Mn, it has 4 P at 2.43 to 2.47 Å, 4 Al at 2.83 to 2.90 Å and 2 In at 2.93 Å. At a charge of 0, with three unpaired electrons and 92% of the atoms' spin on one Mn, it has 4 P at 2.36 to 2.39 Å and 5 Al at 2.74 to 2.88 Å.", "These energies put the crystal 12 meV per atom above its competing phases of other formulas, which is within the functional's error, so it is taken as level with them, which narrows the chemical potentials' range or fixes them. From its element at 0 K, whatever else that would form, it costs 0.58 eV less.", "At a charge of +1 the defect can capture a hole from the valence-band top, which frees 1.53 eV. The atoms then rearrange, by 29.0 amu^½ Å in mass-weighted distance, and give 0.24 eV to phonons, so the emission peaks at 1.29 eV. Of that relaxation, 0.07 eV is the correction for the cell's size, mostly for the ions' polarisation beyond it. The motion and its forces are only those within the cell. An atom moves by 1.5 Å or more, even to the nearest copy of the final structure. Any error in HSE06's gap passes into these energies. One pair of parabolas doesn't describe so long a move, so the phonons' energy, the Huang–Rhys factor and the barrier can't be trusted. This isn't the light of a transition within Mn's own d or f shells, which wasn't calculated. In our tests of an earlier version of this method in GaN, emission peaks were 0.15 to 0.9 eV too low, or 4 to 26% of its gap.", "Where Mn has a partly filled d or f shell, its levels are less sure, since r²SCAN misplaces such a shell.", "With the Fermi level at the valence-band top, the formation energy is 1.31 eV at a charge of +4, 8.69 eV at −2 and 12.46 eV at −3. By these runs those charges are never stable, and in a larger cell the defect may not keep them.", "No formation energy is given at a charge of +5, where the spin that lay lowest in PBEsol had some of its charge in a band, so that the one that was kept may be an excited state.", "With the Fermi level less than 0.33 eV above the valence-band top its energy is below zero, so it would form until it had pushed the Fermi level back.", "The size correction reaches 1.9 eV in the first supercell, so the energy at a charge of +3 is less sure. HSE06 often makes so wide a gap too narrow, by a few tenths of an eV or, in the widest, by over 2 eV, so levels may lie further from one edge or both than is given, and one just inside the true gap may be missed. The edges' error also passes into the formation energies of charged states, and of those with a shallow or localised carrier.", "The chemical potentials rest on energies at 0 K in r²SCAN, by our DFT code, of the elements, the host and any competing phases, each relaxed within its symmetry and searched for lower magnetic states in small cells. Those phases were picked from lists of known and predicted crystals by earlier calculations and learned potentials' estimates, so one may have been missed. Unmeasured cells that seem to be only the host with a little of the guest weren't counted.", "Only the nearest neighbours are listed, so longer bonds may be left out."], "on HSE06": ["Our DFT code then relaxed the perfect cell and ten of the defect's structures in HSE06, on the same lattice. The perfect cell's atoms moved by up to 0.01 Å, which gained 0.00 eV, and the defect's structures were given the same moves beforehand. The valence-band top and the gap of 2.40 eV are HSE06's by our DFT code for the crystal's own cell, whose atoms were relaxed likewise, but on a k-mesh and with its symmetry kept. That hardly changed the gap.", "At each structure's end our DFT code searched for a lower electronic state, with the net spin free. The atoms were held in that search, so it can miss a state that is lower only once they have moved. At a charge of −3 it found a state 0.82 eV lower, with a net moment of 2.0 μB, which isn't counted, since a carrier is in a band or a wide orbital there, which gains too much by exchange with itself in so small a cell.", "With r²SCAN, VASP also relaxed the states that are stable or nearly so in a larger supercell, of 96 atoms whose images lie 13.7 Å apart, and corrected them likewise. That changed their energies by −0.04 eV at +2, 0.00 eV at +1, +0.07 eV at 0 and +0.08 eV at −1. HSE06 wasn't run in that cell, and its energies at those charges are given the same changes. Any other charge takes the change of the nearest one that was repeated.", "As the Fermi level rises through the gap, the defect's charge goes from +2 to +1, then 0. (+2/+1) lies 1.57 eV above the valence-band top and 0.83 eV below the conduction-band bottom. (+1/0) lies 2.22 eV above the valence-band top and 0.18 eV below the conduction-band bottom. No negative state was found to be stable in the gap (though the crossing (0/−1) lies only 0.30 eV inside the conduction band).", "Counting from the valence-band top, the study from r²SCAN's energies, in the same gap, has (+2/+1) at 1.53 eV; (+1/0) at 1.99 eV.", "At a charge of +2, with five unpaired electrons and 82% of the atoms' spin on one Mn, it has 4 P at 2.39 Å and 6 Al at 2.89 Å. At a charge of +1, with four unpaired electrons and 90% of the atoms' spin on one Mn, it has 4 P at 2.43 to 2.48 Å, 4 Al at 2.84 to 2.90 Å and 2 In at 2.93 Å. At a charge of 0, with three unpaired electrons and 81% of the atoms' spin on one Mn, it has 4 P at 2.39 Å and 6 Al at 2.75 to 2.90 Å.", "The defect's own relaxation in HSE06 gained 0.03 eV at +5, 0.02 eV at +4, 0.07 eV at +3, 0.01 eV at +2, 0.01 eV at +1, 0.01 eV at 0, 0.04 eV at −1, 0.14 eV at −2 and 0.01 eV at −3.", "At a charge of +1 the defect can capture a hole from the valence-band top, which frees 1.57 eV. The atoms then rearrange, by 28.9 amu^½ Å in mass-weighted distance, and give 0.20 eV to phonons, so the emission peaks at 1.37 eV. Of that relaxation, 0.06 eV is the correction for the cell's size, mostly for the ions' polarisation beyond it. The motion and its forces are only those within the cell. An atom moves by 1.5 Å or more, even to the nearest copy of the final structure. Any error in HSE06's gap passes into these energies. One pair of parabolas doesn't describe so long a move, so the phonons' energy, the Huang–Rhys factor and the barrier can't be trusted. This isn't the light of a transition within Mn's own d or f shells, which wasn't calculated. This hybrid's light, as it's calculated here, wasn't checked against measurement.", "Where Mn has a partly filled d or f shell, its levels are less sure, since its starting structures and spins come from semilocal functionals, and a hybrid too can misplace such a shell.", "HSE06 often makes so wide a gap too narrow, by a few tenths of an eV or, in the widest, by over 2 eV, so levels may lie further from one edge or both than is given, and one just inside the true gap may be missed.", "Only the nearest neighbours are listed, so longer bonds may be left out."], "on DD-RSH-CAM": ["Our DFT code then relaxed the perfect cell and ten of the defect's structures in DD-RSH-CAM, on the same lattice. The perfect cell's atoms hardly moved. The valence-band top and the gap of 2.55 eV are DD-RSH-CAM's by our DFT code for the crystal's own cell, whose atoms were relaxed likewise, but on a k-mesh and with its symmetry kept. That hardly changed the gap. DD-RSH-CAM's share of exact exchange falls from 100% at short range to 13% at long range, which is the inverse of the crystal's electronic permittivity, and is half way between at 0.4 Å.", "At each structure's end our DFT code searched for a lower electronic state, with the net spin free. The atoms were held in that search, so it can miss a state that is lower only once they have moved. At a charge of −1 it found a state 0.11 eV lower, with a net moment of 4.0 μB, which isn't counted, since a carrier is in a band or a wide orbital there, which gains too much by exchange with itself in so small a cell. At a charge of −2 it found a state 0.34 eV lower, with a net moment of 3.0 μB, which isn't counted, since a carrier is in a band or a wide orbital there, which gains too much by exchange with itself in so small a cell. At a charge of −3 it found a state 3.07 eV lower, with a net moment of 4.0 μB, which isn't counted, since a carrier is in a band or a wide orbital there, which gains too much by exchange with itself in so small a cell.", "With r²SCAN, VASP also relaxed the states that are stable or nearly so in a larger supercell, of 96 atoms whose images lie 13.7 Å apart, and corrected them likewise. That changed their energies by −0.04 eV at +2, 0.00 eV at +1, +0.07 eV at 0 and +0.08 eV at −1. DD-RSH-CAM wasn't run in that cell, and its energies at those charges are given the same changes. Any other charge takes the change of the nearest one that was repeated.", "Its levels in DD-RSH-CAM aren't settled, since at a charge of 0 a carrier has a wide orbital, which in so small a cell gains up to 0.2 eV too much by exchange with itself.", "Counting from the valence-band top, the study from r²SCAN's energies, in HSE06's gap of 2.4 eV, has (+2/+1) at 1.53 eV; (+1/0) at 1.99 eV. That puts (+2/+1) 0.87 eV and (+1/0) 0.42 eV below HSE06's conduction-band bottom.", "These further numbers aren't settled. By DD-RSH-CAM's own states, at +5, +4, +3, +2, +1, 0, −1, −2 and −3, (+2/+1) lies 0.69 eV below the conduction-band bottom, and (+1/0) lies 0.12 eV below the conduction-band bottom. The energy of so spread an electron depends on the cell. At its one k-point, the perfect crystal's lowest empty level lies 0.44 eV above the conduction-band bottom, and the electron gains up to 0.23 eV by exchange with itself."]}, "run_times": ["HSE06 single point, with a search for lower states, in our DFT code, 2 runs (48 to 49 atoms): 131 to 281 s each on 8 vCPUs (Intel Xeon).", "HSE06 relaxation, with a search for lower states, in our DFT code, 12 runs (48 to 49 atoms): 143 to 1,866 s each on 8 vCPUs (Intel Xeon).", "HSE06 band edges of the host in our DFT code, 2 runs (8 atoms): 6 to 10 s each on 16 vCPUs (AMD EPYC, Intel Xeon).", "HSE06 relaxation of the host's own cell in our DFT code (8 atoms): 13 s on 8 vCPUs (AMD EPYC).", "DD-RSH-CAM single point, with a search for lower states, in our DFT code (48 atoms): 297 s on 8 vCPUs (Intel Xeon).", "DD-RSH-CAM relaxation, with a search for lower states, in our DFT code, 11 runs (48 to 49 atoms): 64 to 2,815 s each on 8 vCPUs (AMD EPYC, Intel Xeon).", "DD-RSH-CAM band edges of the host in our DFT code, 2 runs (8 atoms): 11 to 21 s each on 16 vCPUs (Intel Xeon).", "DD-RSH-CAM relaxation of the host's own cell in our DFT code (8 atoms): 36 s on 8 vCPUs (Intel Xeon).", "HSE06 single point of a reference in our DFT code (29 atoms): 716 s on 8 vCPUs (AMD EPYC).", "r²SCAN single point, with a search for lower states, in our DFT code, 4 runs (48 to 49 atoms): 49 to 107 s each on 8 vCPUs (AMD EPYC, Intel Xeon).", "r²SCAN single point of a reference in our DFT code (29 atoms): 75 s on 8 vCPUs (AMD EPYC)."]}